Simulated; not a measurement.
{"formula": "Ba2Al2S5", "space_group": "C2/c", "property": "surface energy and band edges", "of": {"face": "(0 1 0)", "termination": "S, with 2 S at 0.20 Å beneath it as cut"}, "method": {"name": "r²SCAN+rVV10 on a slab, with HSE06 for the band edges that are marked so", "program": "dft", "known_error": "In our tests on ten faces, ionisation energies were on average 0.4 eV off in HSE06 and 0.8 in r²SCAN, and up to 1.1 and 1.7 too low (MgO), and seven faces' affinities 0.3 and 0.4 eV off on average, and up to 0.9 and 1.2; the surface energy is untested."}, "notes": ["The band edges are the crystal's own, and leave out the face's states in the gap.", "The slab is bare and stoichiometric. A learned potential (PET-OMat) chose its cut and starting positions, from which r²SCAN+rVV10 relaxed it, with its middle held. A reconstruction may have been missed.", "The remaining notes are on the crystal's structure and ground state.", "The gap in r²SCAN+rVV10 is typically 20 to 30% too narrow, by our tests."], "structure": {"cell": {"a": 15.099, "b": 14.774, "c": 8.605, "beta": 106.38}, "sites": [["Ba", "8f", 0.1429, 0.0748, 0.1146], ["Ba", "8f", 0.1512, 0.3659, 0.3857], ["Al", "8f", 0.0725, 0.1988, 0.6222], ["Al", "8f", 0.1069, 0.3775, 0.9125], ["S", "4e", 0, 0.5307, 0.25], ["S", "4e", 0, 0.8989, 0.25], ["S", "8f", 0.0408, 0.2803, 0.0496], ["S", "8f", 0.1315, 0.1233, 0.4579], ["S", "8f", 0.1811, 0.2916, 0.768], ["S", "8f", 0.2135, 0.4559, 0.0902]], "relaxed_in": "r²SCAN+rVV10", "starting_structure": "a guess, made by putting other elements into another crystal's structure, and relaxing or resizing it with learned potentials", "slab": {"atoms": 108, "thickness_A": 22.2, "surface_cell": {"a": 8.6, "b": 15.1, "gamma": 73.6}}}, "values": {"surface_energy_J_per_m2": 0.53, "ionisation_energy_eV": 5.97, "electron_affinity_eV": 2.33, "ionisation_energy_hse06_eV": 6.36, "electron_affinity_hse06_eV": 2.11, "gap_at_face_eV": 3.18, "filled_surface_states_above_valence_top_eV": 0.45, "tensile_surface_stress_averaged_over_directions_N_per_m": 0.1, "outer_atoms_move_out_from_slab_middle_A": {"S": 0.08}}, "ground_state": {"method": "r²SCAN+rVV10", "program": "dft", "energy_above_hull_meV_per_atom": 0, "magnetic_order": "none"}, "notes_on_the_results": {"notes": ["The cut breaks 12.8 Ba–S (3.16 to 3.34 Å) bonds per nm², besides 3.2 Ba–S (3.77 Å) contacts, for the two new faces together."]}, "run_times": {"this_property": ["The learned potential PET-OMat, first guess at the structure, which DFT may not use (36 atoms): 12 s on 4 vCPUs (AMD EPYC).", "The learned potential PET-OMat, screening and relaxations of candidate slabs, 3 runs (at most 128 atoms): from 1.9 min (1 face) to 6.4 min (12 faces) on 16 vCPUs, summing to 10 min.", "r²SCAN+rVV10 relaxation in a fixed cell, 8 runs (4 k-points, cell with vacuum): from 38 s (36 atoms, 6 steps) to 99 s (108 atoms, 7 steps) on 16 vCPUs (Intel Xeon), summing to 8.4 min.", "r²SCAN+rVV10 single point, 15 runs: from 8 s (72 atoms, 2 k-points, cell with vacuum) to 93 s (108 atoms, 6 k-points, cell with vacuum) on 16 vCPUs, summing to 5.6 min.", "r²SCAN+rVV10 single point with band energies, 6 runs: from 5 s (36 atoms, 12 k-points, bands at 1 k-point) to 4.7 min (108 atoms, 6 k-points, bands at 14 k-points, cell with vacuum) on 16 vCPUs, summing to 11 min.", "HSE06 single point with band energies (36 atoms, 9 k-points, bands at 3 k-points): 38 s on 32 vCPUs (Intel Xeon).", "HSE06 single point, 4 runs (cell with vacuum): from 79 s (36 atoms, 4 k-points) to 2.0 min (72 atoms, 2 k-points) on 16 vCPUs (Intel Xeon), summing to 7.0 min.", "Together these used 12 vCPU-hours.", "These runs were for 4 cuts of its faces together."]}}